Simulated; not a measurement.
{"formula": "Ba12Sr6Mg", "space_group": "R-3", "property": "orbital make-up of the electronic states", "method": {"name": "r²SCAN, with Löwdin's projections of the states", "program": "our DFT code", "known_error": "In our tests on 61 crystals, our DFT code and VASP agreed within 0.05 eV on a centre and 1 point on a share nine times in ten, but another choice of orbitals often changes a share by 10 to 60% of itself, and typically moves a centre by 0.1 eV, or by 0.3 for an early metal's d and 0.7 for a metal's p."}, "notes": ["Our DFT code projects the states on free atoms' orbitals, made orthogonal by Löwdin's method, and our own script averages over energy, so counts and shares are approximate."], "caution": "Some of these results are doubtful; see the notes after them.", "values": {"filled_shells": null, "shares_at_the_fermi_level_percent": null}, "structure": {"cell": {"a": 15.015, "c": 18.278}, "sites": [["Ba", "18f", 0.041, 0.1826, 0.8139], ["Ba", "18f", 0.0641, 0.8531, 0.4099], ["Sr", "18f", 0.0436, 0.4458, 0.7041], ["Mg", "3a", 0, 0, 0]], "relaxed_in": "r²SCAN", "starting_structure": "a calculated one from the Alexandria database"}, "ground_state": {"method": "r²SCAN", "program": "our DFT code", "energy_above_hull_meV_per_atom": 51, "magnetic_order": "ferromagnetic", "kind_of_order_is_decided_in_this_method": false}, "notes_on_the_results": {"notes": ["A run for this analysis departs from the ground state's: a moment differs by 0.53 μB. So one of the two isn't converged, or they are in different states. For that reason its figures, which follow, don't count as the crystal's values. Filled states per atom, of the shells that this analysis covers, with their centre, and in brackets their mean energies around the 10% and the 90% mark: Ba 5p, 6.0 electrons at −14.79 eV (−14.96 to −14.66). Energies are from the Fermi level, and states are counted down to −17 eV. A shell may have gaps between its marks, and a little weight in a distant band can pull either one far out.", "A run for this analysis departs from the ground state's: a moment differs by 0.53 μB. So one of the two isn't converged, or they are in different states. For that reason its figures, which follow, don't count as the crystal's values. States at the Fermi level, per eV and per atom of each element: Ba 5d 1.010 and Sr 4d 0.794. So the states there are 60% Ba 5d, 24% Sr 4d and 16% in other orbitals. The d shells of Ba and Sr are wide enough to take in part of their neighbours' states, so their shares can be too high. All the states, of both spins, per eV and atom: 1.060 at the Fermi level. Below it they average 1.106 over 0.3 eV and 0.983 over 1.5 eV, and above it 1.118 and 1.839. Within 1.5 eV of the Fermi level, and averaged over about 0.1 eV, that density is highest (2.36) at +0.75 eV. It is lowest (0.56) at the lower end of that range.", "The remaining notes are on the crystal's structure and ground state.", "The magnetic order is undecided, since no other order was obtained on this structure. DFT often gives a metal weak moments that the real one lacks, so this one's may not be real.", "A distortion to a lower symmetry shifts atoms by up to 0.02 Å, which is averaged out in the structure that is given."]}, "run_times": {"this_property": ["Our DFT code, r²SCAN single point with density of states, 4 runs (19 atoms, 7×7×7 k-mesh for the density of states, spin-polarised): from 55 min (4×4×4 k-mesh) to 1.9 h (5×5×5 k-mesh) on 32 vCPUs (Intel Xeon), summing to 5.0 h.", "Our DFT code, r²SCAN single point with density of states, with its SCF unconverged, 2 runs (19 atoms, 5×5×5 k-mesh, 7×7×7 k-mesh for the density of states, spin-polarised): 81 to 94 min each on 16 vCPUs (Intel Xeon).", "Together these used 205 vCPU-hours.", "Of these, the runs added for the analysis of the shells (methods run: r²SCAN) used 91 vCPU-hours.", "Of these, the runs added for the analysis of the Fermi level (methods run: r²SCAN) used 114 vCPU-hours.", "A calculation may also rest on runs that weren't added for it."]}}